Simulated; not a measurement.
{"formula": "BaAc2NpN5", "space_group": "Immm", "property": "Bader charges", "method": {"name": "r²SCAN, with Bader's analysis of the density", "program": "our DFT code", "known_error": "In our tests on over 100 crystals, our DFT code's and VASP's mean charges of an element differed by 0.01 e in the median, and by about 0.3 e at most, in perchlorates, where our DFT code's match a calculation with all the electrons."}, "notes": ["Sites are numbered by element in the order of the structure's list, and are given only where an element's atoms differ by 0.05 e or more.", "A Bader charge is not an oxidation state: in a salt it's usually smaller, and in an alloy it also counts how the atoms share the space.", "Our own script averages the atoms' charges, and gives any maximum of the density on a bond between two like atoms of a non-metal or metalloid to those atoms.", "The values leave out spin–orbit coupling.", "The remaining notes are on the crystal's structure and ground state.", "With spin–orbit coupling a gap in r²SCAN is usually too narrow, so it needn't be nearer the real one than the gap without."], "caution": "The crystal's structure or ground state is in some doubt; see the notes after the results.", "values": {"mean_charges_e": {"Ba": 1.46, "Ac": 1.99, "Np": 2.36, "N": -1.56}, "charges_of_unlike_sites_e": {"N1": -1.43, "N2": -1.59}, "mean_basin_volumes_Å3": {"Ba": 26.5, "Ac": 23.4, "Np": 13.8, "N": 16.0}}, "structure": {"cell": {"a": 4.232, "b": 6.399, "c": 12.32}, "sites": [["Ba", "2a", 0, 0, 0], ["Ac", "4j", 0.5, 0, 0.2809], ["Np", "2c", 0.5, 0.5, 0], ["N", "2d", 0.5, 0, 0.5], ["N", "8l", 0, 0.2236, 0.3722]], "relaxed_in": "r²SCAN", "starting_structure": "a calculated one from the Alexandria database"}, "ground_state": {"method": "r²SCAN", "program": "our DFT code", "energy_above_hull_meV_per_atom": 69, "magnetic_order": "none"}, "notes_on_the_results": {"notes": ["The remaining notes are on the crystal's structure and ground state.", "In r²SCAN, a gap as narrow as this crystal's is often half the real one, or less.", "Spin–orbit coupling takes the ground state's density of states at the Fermi level from 0.00 to 0.80 per eV per atom."]}, "run_times": {"this_property": ["Our DFT code, r²SCAN single point with Bader charges (9 atoms, 243 k-points): 50 s on 4 vCPUs (Intel Xeon)."]}}